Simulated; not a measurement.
{"formula": "Ta3Al3C", "space_group": "Fd-3m", "property": "phonon spectrum", "method": {"name": "harmonic phonons by finite displacements in r²SCAN", "program": "The DFT code for the forces and phonopy 4.13 for the interpolation, with our own scripts for the force constants and sums", "known_error": "In our tests on crystals that r²SCAN makes metals without moments, the entropy at 298 K was typically 2% from the measured one and at worst 13% too low (13 crystals), the highest optical frequency at Γ, without any longitudinal shift, typically 4% and at worst 14% (14), and the zone's boundary wasn't tested."}, "notes": ["The force constants are from frozen waves at 3 distinct wavevectors, on a superlattice that is at least 16 Å across.", "The electrons are smeared by 0.15 eV, which weakens any anomaly that comes from the Fermi surface.", "The sums over the modes are given whether or not the crystal survives to each temperature, and leave out anharmonicity, thermal expansion and the electrons' part.", "The k-points can move a metal's low modes far: in our tests a denser mesh raised one by half in one metal, and made a large imaginary one real in another.", "An instability that the Fermi surface causes between the calculated wavevectors could be missed, as could a weak one to a uniform strain.", "The Debye temperature is that of a Debye spectrum with the same mean frequency, and can lie far from the usual one, which rests on the sound waves.", "The dispersion's lines are in the reciprocal axes of the conventional cell, and run from Γ up to the wave that doubles the primitive cell. A point with * is interpolated, which is least sure for the lowest branches, and can make a real mode imaginary.", "The values leave out spin–orbit coupling."], "structure": {"origin_choice": 2, "cell": {"a": 11.737}, "sites": [["Ta", "48f", 0.4351, 0.125, 0.125], ["Al", "16c", 0, 0, 0], ["Al", "32e", 0.2123, 0.2123, 0.2123], ["C", "16d", 0.5, 0.5, 0.5]], "relaxed_in": "r²SCAN", "starting_structure": "a calculated one from the Alexandria database"}, "values": {"has_imaginary_modes": false, "highest_frequency_cm-1": 649, "optical_frequencies_at_gamma_cm-1": [91, 91, 109, 109, 109, 117, 117, 117, 122, 122, 123, 131, 131, 131, 134, 134, 134, 135, 135, 135, 138, 138, 138, 142, 142, 142, 151, 151, 151, 154, 182, 182, 184, 184, 184, 202, 202, 202, 224, 224, 224, 270, 270, 270, 301, 336, 336, 336, 336, 336, 337, 337, 337, 339, 339, 339, 355, 355, 355, 362, 391, 391, 391, 404, 404, 465, 467, 467, 467, 583, 583, 583, 585, 585, 585, 628, 637, 637, 637, 649, 649], "frequencies_at_zone_boundary_cm-1": {"L": [71, 71, 88, 88, 94, 94, 102, 102, 104, 109, 116, 117, 117, 119, 121, 121, 126, 126, 127, 128, 131, 131, 132, 135, 137, 141, 141, 145, 145, 145, 154, 154, 156, 176, 184, 184, 192, 192, 204, 219, 219, 220, 220, 238, 244, 250, 250, 291, 322, 328, 328, 334, 334, 335, 336, 336, 344, 344, 345, 353, 370, 373, 373, 384, 384, 391, 399, 399, 468, 469, 469, 470, 580, 582, 582, 604, 609, 609, 616, 619, 619, 632, 645, 645], "X": [81, 81, 91, 91, 94, 94, 97, 97, 103, 103, 112, 112, 113, 113, 118, 118, 127, 127, 130, 130, 133, 133, 136, 136, 142, 142, 146, 146, 149, 149, 153, 153, 162, 162, 186, 186, 194, 194, 201, 201, 218, 218, 244, 244, 244, 244, 258, 258, 323, 323, 328, 328, 334, 334, 337, 337, 346, 346, 362, 362, 369, 369, 382, 382, 384, 384, 398, 398, 469, 469, 471, 471, 582, 582, 603, 603, 613, 613, 618, 618, 618, 618, 642, 642]}, "dispersion_cm-1": {"(ζ, 0, 0)": {"ζ = 0": [0, 0, 0, 91, 91, 109, 109, 109, 117, 117, 117, 122, 122, 123, 131, 131, 131, 134, 134, 134, 135, 135, 135, 138, 138, 138, 142, 142, 142, 151, 151, 151, 154, 182, 182, 184, 184, 184, 202, 202, 202, 224, 224, 224, 270, 270, 270, 301, 336, 336, 336, 336, 336, 337, 337, 337, 339, 339, 339, 355, 355, 355, 362, 391, 391, 391, 404, 404, 465, 467, 467, 467, 583, 583, 583, 585, 585, 585, 628, 637, 637, 637, 649, 649], "ζ = 1/2*": [46, 46, 76, 89, 94, 106, 106, 109, 111, 113, 113, 116, 117, 117, 120, 121, 126, 130, 130, 132, 132, 135, 136, 139, 139, 140, 142, 144, 144, 150, 151, 153, 153, 178, 185, 185, 185, 198, 200, 203, 203, 223, 232, 232, 254, 260, 260, 289, 326, 331, 331, 333, 334, 336, 336, 336, 342, 342, 348, 361, 362, 362, 367, 388, 388, 393, 398, 402, 467, 468, 469, 469, 583, 583, 591, 591, 593, 595, 624, 630, 630, 638, 641, 646], "ζ = 1": [81, 81, 91, 91, 94, 94, 97, 97, 103, 103, 112, 112, 113, 113, 118, 118, 127, 127, 130, 130, 133, 133, 136, 136, 142, 142, 146, 146, 149, 149, 153, 153, 162, 162, 186, 186, 194, 194, 201, 201, 218, 218, 244, 244, 244, 244, 258, 258, 323, 323, 328, 328, 334, 334, 337, 337, 346, 346, 362, 362, 369, 369, 382, 382, 384, 384, 398, 398, 469, 469, 471, 471, 582, 582, 603, 603, 613, 613, 618, 618, 618, 618, 642, 642]}, "(ζ, ζ, 0)": {"ζ = 0": [0, 0, 0, 91, 91, 109, 109, 109, 117, 117, 117, 122, 122, 123, 131, 131, 131, 134, 134, 134, 135, 135, 135, 138, 138, 138, 142, 142, 142, 151, 151, 151, 154, 182, 182, 184, 184, 184, 202, 202, 202, 224, 224, 224, 270, 270, 270, 301, 336, 336, 336, 336, 336, 337, 337, 337, 339, 339, 339, 355, 355, 355, 362, 391, 391, 391, 404, 404, 465, 467, 467, 467, 583, 583, 583, 585, 585, 585, 628, 637, 637, 637, 649, 649], "ζ = 1/2*": [64, 65, 88, 92, 93, 103, 104, 104, 108, 109, 112, 113, 115, 115, 120, 122, 122, 126, 129, 129, 131, 135, 135, 135, 139, 141, 141, 145, 147, 147, 154, 155, 155, 174, 185, 186, 192, 194, 202, 204, 219, 220, 233, 233, 248, 249, 256, 283, 324, 329, 330, 331, 332, 333, 336, 339, 341, 343, 352, 358, 367, 368, 373, 382, 388, 393, 397, 398, 468, 469, 469, 470, 582, 587, 590, 593, 595, 612, 614, 624, 630, 632, 641, 643], "ζ = 1": [81, 81, 91, 91, 94, 94, 97, 97, 103, 103, 112, 112, 113, 113, 118, 118, 127, 127, 130, 130, 133, 133, 136, 136, 142, 142, 146, 146, 149, 149, 153, 153, 162, 162, 186, 186, 194, 194, 201, 201, 218, 218, 244, 244, 244, 244, 258, 258, 323, 323, 328, 328, 334, 334, 337, 337, 346, 346, 362, 362, 369, 369, 382, 382, 384, 384, 398, 398, 469, 469, 471, 471, 582, 582, 603, 603, 613, 613, 618, 618, 618, 618, 642, 642]}, "(ζ, ζ, ζ)": {"ζ = 0": [0, 0, 0, 91, 91, 109, 109, 109, 117, 117, 117, 122, 122, 123, 131, 131, 131, 134, 134, 134, 135, 135, 135, 138, 138, 138, 142, 142, 142, 151, 151, 151, 154, 182, 182, 184, 184, 184, 202, 202, 202, 224, 224, 224, 270, 270, 270, 301, 336, 336, 336, 336, 336, 337, 337, 337, 339, 339, 339, 355, 355, 355, 362, 391, 391, 391, 404, 404, 465, 467, 467, 467, 583, 583, 583, 585, 585, 585, 628, 637, 637, 637, 649, 649], "ζ = 1/4*": [42, 42, 67, 91, 91, 106, 106, 110, 110, 110, 117, 117, 119, 121, 125, 125, 126, 130, 130, 131, 134, 134, 136, 137, 137, 137, 142, 145, 145, 146, 153, 153, 154, 180, 184, 184, 189, 189, 203, 205, 205, 227, 227, 228, 259, 259, 261, 295, 329, 332, 332, 335, 335, 336, 336, 336, 342, 342, 344, 351, 363, 363, 367, 389, 389, 391, 401, 401, 467, 468, 468, 469, 582, 584, 584, 592, 593, 593, 624, 632, 632, 634, 646, 646], "ζ = 1/2": [71, 71, 88, 88, 94, 94, 102, 102, 104, 109, 116, 117, 117, 119, 121, 121, 126, 126, 127, 128, 131, 131, 132, 135, 137, 141, 141, 145, 145, 145, 154, 154, 156, 176, 184, 184, 192, 192, 204, 219, 219, 220, 220, 238, 244, 250, 250, 291, 322, 328, 328, 334, 334, 335, 336, 336, 344, 344, 345, 353, 370, 373, 373, 384, 384, 391, 399, 399, 468, 469, 469, 470, 580, 582, 582, 604, 609, 609, 616, 619, 619, 632, 645, 645]}}, "density_of_states": {"bin_width_cm-1": 40, "percent_of_modes": [0, 2, 15, 22, 6, 6, 4, 1, 14, 10, 0, 5, 0, 0, 5, 7, 2]}, "mean_frequency_cm-1": 281, "mean_frequency_by_element_cm-1": {"Ta": 136, "Al": 319, "C": 602}, "debye_temperature_of_the_mean_frequency_K": 539, "widest_gap_cm-1": 109, "branch_groups": [{"branches": 48, "range_cm-1": [0, 301], "kinetic_energy_percent": {"Ta": 73, "Al": 26}}, {"branches": 20, "range_cm-1": [321, 404], "kinetic_energy_percent": {"Al": 97}}, {"branches": 4, "range_cm-1": [465, 471], "kinetic_energy_percent": {"Al": 100}}, {"branches": 12, "range_cm-1": [580, 649], "kinetic_energy_percent": {"C": 98}}], "zero_point_energy_meV_per_atom": 52.3, "vibrational_free_energy_meV_per_atom": {"50 K": 52, "100 K": 50, "200 K": 37, "298 K": 16, "600 K": -88, "1000 K": -282}, "vibrational_entropy_J_per_K_mol_atoms": {"50 K": 1.7, "100 K": 6.9, "200 K": 16.8, "298 K": 24.6, "600 K": 40.3, "1000 K": 52.7}, "isochoric_heat_capacity_J_per_K_mol_atoms": {"50 K": 4.4, "100 K": 10.8, "200 K": 17.7, "298 K": 20.8, "600 K": 23.7, "1000 K": 24.5}, "isochoric_specific_heat_at_298_K_J_per_g_K": 0.229, "mean_on_site_force_constant_N_per_m": {"Ta": 232, "Al": 175, "C": 260}, "rms_displacement_along_one_axis_at_298_K_Å": {"Ta": 0.056, "Al": 0.068, "C": 0.061}, "rms_displacement_along_one_axis_at_0_K_Å": {"Ta": 0.028, "Al": 0.047, "C": 0.05}}, "ground_state": {"method": "r²SCAN", "program": "dft", "energy_above_hull_meV_per_atom": 49, "magnetic_order": "none"}, "notes_on_the_results": {"notes": ["The zone's boundary is listed only where a wave doubles the cell. The softest mode there has 95% of its kinetic energy on Ta, and moves the atoms mostly across the wavevector. Ta moves furthest."]}, "run_times": {"this_property": ["r²SCAN single point (28 atoms, 6×6×6 k-mesh): 42 s on 4 vCPUs (Intel Xeon).", "r²SCAN single point, 25 runs: from 43 s (28 atoms, 6×6×6 k-mesh) to 4.9 min (56 atoms, 108 k-points) on 16 vCPUs, summing to 65 min.", "phonopy, phonon spectrum and thermal properties from given force constants (28 atoms): 1 s on 4 vCPUs (AMD EPYC).", "phonopy, phonon density of states from given force constants (28 atoms): 1 s on 4 vCPUs (AMD EPYC).", "phonopy, phonon dispersion from given force constants (28 atoms): 1 s on 4 vCPUs (AMD EPYC).", "Together these used 17 vCPU-hours."]}}